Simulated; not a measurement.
{"formula": "C14H16CuN2O6", "space_group": "P-1", "property": "magnetic ground state among collinear orders", "method": {"name": "r²SCAN+rVV10", "program": "dft", "known_error": "On insulators without a U in our tests, it told rightly whether a magnet has a net moment or is an antiferromagnet in 124 of 135, missed measured ordered moments by 0.4 μB on average, and gave an order to 9 of 22 that really have none. Its competing phases and elements may have used any of our builds. Put on one zero, their energies agreed within 0.13 meV per atom in nine of ten, but about one magnetic run in fifty ended in another state."}, "notes": ["The moments are spins alone, and a site's is that within a sphere whose radius is about 0.4 of its atom's shortest bond.", "A label such as N1 counts that element's sites, in the structure's order.", "r²SCAN binds monovalent Cu in oxides too weakly against divalent Cu and the metal, by about 0.1 eV for each Cu atom in our test against measurement. So it makes Cu₂O unstable against CuO and Cu, though the real one is stable.", "Without a U, the gap in r²SCAN+rVV10 of a compound with moments on an open d shell can be several times too narrow."], "caution": "Some of these results are doubtful; see the notes after them.", "values": {"magnetic_order": "ferromagnetic", "kind_of_order_is_decided_in_this_method": false, "net_moment_μB_per_formula_unit": 1.0, "magnetisation_T": 0.032, "site_moments_μB": {"N1": 0.05, "N2": 0.05, "Cu1": 0.64, "Cu2": 0.64, "O1": 0.07, "O3": 0.07}}, "structure": {"cell": {"a": 8.676, "b": 10, "c": 9.971, "alpha": 115.14, "beta": 100.08, "gamma": 100.72}, "sites": [["N", "2i", 0.104, 0.1518, 0.9414], ["N", "2i", 0.2248, 0.4952, 0.5754], ["H", "2i", 0.0405, 0.3257, 0.1069], ["H", "2i", 0.14, 0.8399, 0.2943], ["H", "2i", 0.1369, 0.5741, 0.1543], ["H", "2i", 0.1303, 0.9468, 0.4865], ["H", "2i", 0.1704, -0.0117, 0.7688], ["H", "2i", 0.1679, 0.265, 0.4141], ["H", "2i", 0.3084, 0.8915, 0.4534], ["H", "2i", 0.3103, 0.18, 0.6962], ["H", "2i", 0.3162, 0.4566, 0.8421], ["H", "2i", 0.2975, 0.7234, 0.744], ["H", "2i", 0.3742, 0.1486, 0.3845], ["H", "2i", 0.341, 0.5243, 0.2871], ["H", "2i", 0.3895, 0.8002, 0.1267], ["H", "2i", 0.4168, 0.28, 0.1586], ["H", "2i", 0.481, 0.8941, 0.0337], ["H", "2i", 0.5184, 0.994, 0.2384], ["Cu", "1a", 0, 0, 0], ["Cu", "1g", 0, 0.5, 0.5], ["C", "2i", 0.1036, 0.2987, 0.0185], ["C", "2i", 0.1107, 0.7077, 0.4155], ["C", "2i", 0.1757, 0.1092, 0.8274], ["C", "2i", 0.1806, 0.413, 0.9864], ["C", "2i", 0.1747, 0.8559, 0.4117], ["C", "2i", 0.2523, 0.2164, 0.7882], ["C", "2i", 0.2561, 0.3695, 0.8683], ["C", "2i", 0.2633, 0.3633, 0.5079], ["C", "2i", 0.2785, 0.965, 0.1078], ["C", "2i", 0.3368, 0.6209, 0.6936], ["C", "2i", 0.4193, 0.3514, 0.5556], ["C", "2i", 0.4275, 0.9118, 0.1287], ["C", "2i", 0.4938, 0.6169, 0.7469], ["C", "2i", 0.4634, 0.5179, 0.3226], ["O", "2i", 0.0875, 0.7161, 0.5412], ["O", "2i", 0.0833, 0.5798, 0.2981], ["O", "2i", 0.1829, 0.906, 0.9719], ["O", "2i", 0.1847, 0.5605, 0.0653], ["O", "2i", 0.2484, 0.0631, 0.2226], ["O", "2i", 0.4575, 0.2192, 0.4891]], "relaxed_in": "r²SCAN+rVV10", "starting_structure": "a measured one from the Crystallography Open Database"}, "ground_state": {"method": "r²SCAN+rVV10", "program": "dft", "energy_above_hull_meV_per_atom": 190}, "notes_on_the_results": {"notes": ["The lowest orders that were compared lie within 1 meV per magnetic atom of each other, so in this method the crystal would order only below about 10 K, if at all, unless other pairs of spins couple more strongly.", "Its volume ends 8% smaller than in the measured structure from which it began. The calculation leaves out thermal and zero-point expansion.", "The magnetic order is undecided, since the lowest states are too close to rank with confidence. One of them has opposed spins and no net moment, and the values are for another.", "This is the lowest state found from ten collinear starts. With the full k-points, and relaxed only where that promised a gain, the best other state, in which the share of Cu1–Cu2 pairs that are opposed is none at 5.35 Å, none at 8.43 Å and all at 8.52 Å, lies within 0.1 meV per Cu of it."]}}